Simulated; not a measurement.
{"what": "Modifying a surface, as before an etch: O replaced by 2 Br, on bare bixbyite In₂O₃(111)", "coverage": "3 exchanges in the cell, which is 1.7 per nm², or 3 for each (1×1) cell of the unreconstructed face", "series": "The coverage changes, through 1, 3, 6, 9 and 12 in the cell.", "method": "Plane-wave PAW DFT in our DFT code, with a smooth cutoff centred on 570 eV, a Γ-centred 2×2 mesh, a dipole correction, and Gaussian smearing of 0.02 eV, extrapolated to zero. Slabs and gases were relaxed in r²SCAN+rVV10. RPBE, rev-vdW-DF2 and HSE06 are single points on the r²SCAN+rVV10 structures and lattice, and of those only rev-vdW-DF2 has dispersion. The cell keeps the untreated lattice, so a modified layer can be strained. Energies have no zero-point, thermal or spin–orbit terms, and none is a barrier. Each slab's energy had a search for lower electronic states, spin-polarised ones included (a lighter one in HSE06). Each gas is the lowest of a few shapes, in each functional's own lowest spin, which needn't be the measured ground state.", "starting_surface": "In₄₈O₇₂, over 177.7 Å². The slab was cut from the bulk crystal, with 3 trilayers, of which the lowest is held. Its back is bare and relaxed.", "search": "Basin hopping with short anneals, on the learned potentials PET-MAD-XS and PET-MAD-S (1.6), which have no spin, tried 7,562 structures, with the added atoms on the surface, in its bonds and beneath it. The lowest structures from other starting surfaces and with other added elements were also tried here, first on a learned potential. The surface's own atoms could move, but none was added or lost beyond the exchange, which fixes only the net composition. A structure didn't count if a molecule had come off, if two like added atoms had bonded, if one lay among the held atoms, or if it stood over 6 Å above the starting top. DFT calculated 16 of them and relaxed 13, with PET-MAD-S choosing the optimiser's steps. The lowest in this cell needn't be the real surface's form, nor one that it can reach.", "known_errors": "This surface's values haven't been checked against measurements. On elemental metals, r²SCAN+rVV10 overbound 14 measured adatoms by a mean 12% of their bonds (0.41 eV), and RPBE erred by 5%. Against nine measured enthalpies of reactions among main-group gases, the bare electronic energies were off by a mean 2% (0.16 eV) in r²SCAN+rVV10, 8% in RPBE, 5% in rev-vdW-DF2 and 2% in HSE06. Against four of tungsten's fluorides, which also lack spin–orbit coupling, r²SCAN+rVV10 overbound by a mean 7% (0.9 eV). Removal energies haven't been checked against measurements, and aren't etch rates. They can jump by several eV between coverages, with how well the hole heals. Of about 1,600 whose remaining atoms another calculation also reached, a fifth were over 10% lower with the rest in its lowest known form. RPBE's removal energies can be far below the others'. In one test each on Si, TiN and HfO₂, relaxing the slabs in RPBE at its own volume raised them by 1, 5 and 19% (up to 0.65 eV), which closed under a fifth of that difference. A second search, twice as hard and from another seed, ended over 0.05 eV a cell above or below the first in 3 of 78 plain overlayers, and in 33 of 76 rebuilt layers. Those 33 differed by a median 3% of the mean reaction energy (0.04 eV), and four by over 10%. On the same structures and one k-point, VASP differed from our DFT code by a mean 0.7% in both 173 reaction energies (0.01 eV) and 100 removal energies (0.03 eV).", "lowest_structure_in_r²SCAN+rVV10": "The added atoms lie on the surface, and break none of its back bonds.", "reaction_energies_eV (negative is downhill)": [{"reaction": "O(surface) + 2 HBr(g) → 2 Br(surface) + H₂O(g)", "mean_from_the_starting_surface": {"r²SCAN+rVV10": -3.4, "RPBE": -2.29, "rev-vdW-DF2": -2.99, "HSE06": -3.04}, "methods_on_its_sign": "they agree", "mean_from_1_to_3_in_the_cell": {"r²SCAN+rVV10": -3.28, "RPBE": -2.17, "rev-vdW-DF2": -2.88, "HSE06": -2.91}}, {"reaction": "O(surface) + Br₂(g) → 2 Br(surface) + 1/2 O₂(g)", "mean_from_the_starting_surface": {"r²SCAN+rVV10": -1.96, "RPBE": -0.88, "rev-vdW-DF2": -1.45, "HSE06": -1.51}, "methods_on_its_sign": "they agree"}], "taking_off_an_atom": {"about": "The energy to take one atom of the surface into the gas, alone or with ligands from within 5 Å. PET-MAD-S ranked up to 12 unlike atoms that have enough within that reach, mostly with only their own and the nearest others, and DFT relaxed what the easiest of those left behind. That had no further search, so each value is an upper bound on its reaction's energy in this cell. A lone atom was taken from a modified site. Bonds and moves are net changes, since a like atom can drop into the hole. Only these products were tried.", "from_this_surface": [{"leaves_as": "InBr₃(g)", "its_unpaired_electrons_in_r²SCAN+rVV10": 0, "energy_eV": {"r²SCAN+rVV10": 5.77, "RPBE": 2.38, "rev-vdW-DF2": 4.69, "HSE06": 4.11}, "methods_on_the_sign": "they agree", "bonds_cut": {"In–O": 3, "In–Br": 6}, "net_bonds_gained_by_the_rest": {"In–Br": -3}, "its_ligands": "It had 3 of its 3 ligands already.", "atoms_tried": 4, "largest_move_of_the_rest_Å": 0.58}]}, "the_modified_layer": {"about": "All in r²SCAN+rVV10, as means over each group. For the surface's own atoms, two numbers are the values before and after the modification. Bonds are judged by distance. A back bond joins two of the starting surface's atoms, other than H and terminal groups, and counts as broken once it's 25% longer or another atom has gone into it. ICOHP (more negative for a stronger covalent bond, and not a bond energy) and the bond order ICOBI come from our DFT code's own, still provisional projection, and compare only between bonds of the same elements. Bader's charges are left out where their basins are in doubt. Löwdin's depend on the projection, and show only trends.", "added_atoms": [{"atoms": "3 Br, bonded to 2 In", "height_over_those_Å": 1.95, "Bader_charge_e": -0.6, "Löwdin_charge_e": -0.22, "Br–In": {"length_Å": 2.782, "range_Å": [2.76, 2.81], "ICOHP_eV": -2.91, "ICOBI": 0.43}}, {"atoms": "3 Br, bonded to 3 In", "height_over_those_Å": 1.88, "Bader_charge_e": -0.54, "Löwdin_charge_e": -0.1, "Br–In": {"length_Å": 2.798, "range_Å": [2.77, 2.83], "ICOHP_eV": -2.57, "ICOBI": 0.37}}], "lowest_and_highest_added_atom_over_the_starting_top_Å": [0.86, 1.03], "mean_distance_to_the_nearest_like_added_atom_Å": {"Br": 3.64}, "the_surface's_atoms": [{"atoms": "6 In, bonded to 1 Br of the added atoms", "rise_Å": -0.01, "Bader_charge_e": [1.92, 1.91], "change_of_Löwdin_charge_e": -0.09, "back_bonds_an_atom": {"before": 5.5, "kept": 5.0, "lost_in_the_exchange": 0.5}, "kept_back_bonds": {"to": "O", "length_Å": [2.196, 2.186], "ICOHP_eV": [-3.48, -3.51], "ICOBI": [0.432, 0.425]}}, {"atoms": "3 In, bonded to 2 Br of the added atoms", "rise_Å": 0.13, "Bader_charge_e": [1.89, 1.85], "change_of_Löwdin_charge_e": -0.16, "back_bonds_an_atom": {"before": 5.0, "kept": 4.0, "lost_in_the_exchange": 1.0}, "kept_back_bonds": {"to": "O", "length_Å": [2.153, 2.156], "ICOHP_eV": [-3.72, -3.72], "ICOBI": [0.46, 0.451]}}, {"atoms": "1 In, bonded to 3 Br of the added atoms", "rise_Å": -0.23, "Bader_charge_e": [1.94, 1.79], "change_of_Löwdin_charge_e": -0.27, "back_bonds_an_atom": {"before": 6.0, "kept": 3.0, "lost_in_the_exchange": 3.0}, "kept_back_bonds": {"to": "O", "length_Å": [2.265, 2.102], "ICOHP_eV": [-2.72, -4.23], "ICOBI": [0.313, 0.518]}}], "broken_back_bonds_in_the_cell": 0}, "levels_eV": {"about": "The edges are the highest filled and lowest empty levels on the mesh, from the vacuum over the top face. The whole slab's are often states of its untreated back, so the upper half's take only levels with a third or more of their weight above about the starting slab's middle, and can jump by 1 eV or more as a level crosses that share. They are a thin slab's, which may be surface states, and aren't the bulk's ionisation energy or electron affinity.", "edges": {"r²SCAN+rVV10": {"before": {"whole_slab": [-6.5, -5.09], "upper_half": [-6.5, -5.09]}, "after": {"whole_slab": [-6.99, -5.48], "upper_half": [-7.41, -5.48]}}, "HSE06": {"before": {"whole_slab": [-7.18, -4.8], "upper_half": [-7.18, -4.8]}, "after": {"whole_slab": [-7.73, -5.24], "upper_half": [-8.1, -5.24]}}}, "rise_of_the_vacuum_level_over_the_held_atoms'_potential": {"r²SCAN+rVV10": 0.5, "RPBE": 0.51, "rev-vdW-DF2": 0.41, "HSE06": 0.56}}, "other_structures": {"others_that_r²SCAN+rVV10_relaxed_to_within_0.01_to_0.2_eV_a_cell": 3, "some_with_other_sites_or_bonds (which needn't be the next lowest)": [{"r²SCAN+rVV10_energy_above_this_one_eV_a_cell": 0.15, "added_atoms": "4 Br bonded to 3 In; 2 Br bonded to 2 In. Broken bonds of the surface's own: 0."}, {"r²SCAN+rVV10_energy_above_this_one_eV_a_cell": 1.02, "added_atoms": "5 Br bonded to 3 In; 1 Br bonded to 2 In. Broken bonds of the surface's own: 2. New ones: 1."}]}, "structure": {"about": "Relaxed in r²SCAN+rVV10, in Cartesian Å, and without its 59 deepest atoms.", "cell": [[14.324, 0.0, 0.0], [-7.162, 12.405, 0.0], [0.0, 0.0, 27.0]], "added": ["Br 1.75 11.73 10.98", "Br 2.12 5.02 10.98", "Br -3.87 8.05 10.98", "Br 5.40 11.29 10.81", "Br -0.08 2.08 10.81", "Br -5.32 11.43 10.81"], "others": ["O 10.82 2.29 9.58", "O 3.73 1.88 9.58", "O 6.92 8.23 9.58", "O 5.51 5.28 9.43", "O 8.97 4.99 9.43", "O 6.99 2.14 9.43", "O -1.96 5.04 9.41", "O -1.82 11.57 9.41", "O 3.77 8.19 9.41", "In 10.81 0.21 9.12", "In 1.93 2.93 9.12", "In 8.73 9.26 9.12", "In 7.34 6.25 9.03", "In 8.90 2.92 9.03", "In 5.24 3.23 9.03", "In 7.16 12.40 8.94", "In 7.19 0.02 8.93", "In 10.70 6.22 8.93", "In 3.58 6.16 8.93", "In -1.74 3.08 8.75", "In -3.63 12.37 8.75", "In 5.36 9.36 8.75", "In -1.80 9.64 8.63", "In -0.29 6.02 8.63", "In 2.09 9.14 8.63", "O 0.33 10.21 8.42", "O -1.85 7.59 8.42", "O 1.51 7.01 8.42", "O 9.13 7.46 8.15", "O 3.29 4.18 8.15", "O -3.95 10.23 8.15", "O 3.67 10.70 8.15", "O 0.27 3.87 8.15", "O 9.05 0.76 8.15", "O 12.67 0.93 8.02", "O 1.63 0.96 8.02", "O 7.18 10.51 8.02", "O 7.06 6.05 6.93", "O 5.55 3.09 6.93", "O 8.87 3.26 6.93", "O 10.86 5.87 6.72", "O 3.81 6.47 6.72", "O 6.81 0.06 6.72", "O 12.38 3.35 6.58", "O 3.87 0.00 6.58", "O 5.22 9.04 6.58", "O -1.64 9.57 6.47", "O -0.31 6.20 6.47", "O 1.94 9.04 6.47", "In -2.04 7.42 6.13", "In 0.28 10.46 6.13", "In 1.75 6.93 6.13", "In 8.98 6.95 6.12", "In 3.81 4.30 6.12", "In 8.69 1.15 6.12", "In -3.61 10.32 5.98", "In 3.58 10.37 5.98", "In 0.02 4.12 5.98"]}, "run_times": ["r²SCAN+rVV10 relaxation of the starting surface in our DFT code, with other functionals' single points (120 atoms): 1,735 s on 16 vCPUs (Intel Xeon).", "r²SCAN+rVV10 relaxations of a gas in our DFT code, with other functionals' single points, 5 runs (2 to 4 atoms): 99 to 800 s each on 8 vCPUs (AMD EPYC).", "relaxations with the treatment undone, on the learned potential PET-MAD-S (1.6): 144 s on 16 vCPUs (AMD EPYC 9755).", "HSE06 single points in our DFT code, from r²SCAN+rVV10's states (120 atoms): 53 s on one H200.", "basin hopping on the learned potentials PET-MAD-XS and PET-MAD-S (1.6), 2 runs (123 atoms): 1,441 to 1,722 s each on 16 vCPUs (AMD EPYC).", "r²SCAN+rVV10 relaxations of a coverage's candidates in our DFT code, with other functionals' single points (123 atoms): 2,258 s on 16 vCPUs (AMD EPYC).", "relaxations with a learned potential, and not DFT (123 atoms): 1 s on one shared H100.", "r²SCAN+rVV10 relaxations of the surfaces that products leave behind, in our DFT code, with other functionals' single points (119 atoms): 849 s on 16 vCPUs (AMD EPYC).", "HSE06 single points in our DFT code, from r²SCAN+rVV10's states (123 atoms): 3,139 s on 32 vCPUs (Intel Xeon)."]}